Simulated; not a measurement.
{"formula": "Ba2GaTe", "space_group": "Cmcm", "property": "orbital make-up of the electronic states", "method": {"name": "r²SCAN+rVV10, with Löwdin's projections of the states", "program": "our DFT code", "known_error": "In our tests on 61 crystals, our DFT code and VASP agreed within 0.05 eV on a centre and 1 point on a share nine times in ten, but another choice of orbitals often changes a share by 10 to 60% of itself, and typically moves a centre by 0.1 eV, or by 0.3 for an early metal's d and 0.7 for a metal's p."}, "notes": ["Our DFT code projects the states on free atoms' orbitals, made orthogonal by Löwdin's method, and our own script averages over energy, so counts and shares are approximate.", "A shell's centre is the mean energy of the middle 80% of its filled states, over all its element's atoms, and its marks are the means around their 10% and 90% points. Its count includes its share of the bonds, so a formally empty shell has one too.", "Energies are from the Fermi level, and states are counted down to −17 eV. A shell may have gaps between its marks, so its centre is a mean and needn't be a level. Weight in a distant band can pull a mark far out, and the centre too.", "Densities of states are of both spins, and are converged to about 5%, except beside narrow peaks and in dips. Those at the Fermi level are averaged over about 0.1 eV, so beside a steep edge they take in its tail.", "The rest of the states lies in shells that aren't named, such as most elements' outer s, or in no orbital, as between the atoms. Most metals' empty p shells aren't projected on, so their neighbours' counts and shares take in part of that weight.", "The empty d shell of Ba is projected on for the shares, and not for the counts.", "The d shell of Ba is wide enough to take in part of the neighbours' states, so its weight at the Fermi level can be too high.", "These states are calculated without spin–orbit coupling, which would split Ba 5p and Te 5p.", "The remaining notes are on the crystal's structure and ground state.", "r²SCAN+rVV10 can give a metal moments that are too large, or that the real one lacks, and can choose the wrong order."], "caution": "The crystal's structure or ground state is in some doubt; see the notes after the results.", "structure": {"cell": {"a": 4.91, "b": 27.422, "c": 4.785}, "sites": [["Ba", "4c", 0, 0.0633, 0.25], ["Ba", "4c", 0, 0.3172, 0.25], ["Ga", "4c", 0, 0.4705, 0.25], ["Te", "4c", 0, 0.1897, 0.25]], "relaxed_in": "r²SCAN+rVV10", "starting_structure": "a calculated one from the Alexandria database"}, "values": {"filled_shells": {"Ba 5p": {"electrons_per_atom": 6.0, "centre_eV": -14.25, "lower_mark_eV": -14.6, "upper_mark_eV": -13.8}, "Ga 4s": {"electrons_per_atom": 1.5, "centre_eV": -5.42, "lower_mark_eV": -6.9, "upper_mark_eV": -3.4}, "Ga 4p": {"electrons_per_atom": 2.7, "centre_eV": -1.19, "lower_mark_eV": null, "upper_mark_eV": -0.3}, "Te 5s": {"electrons_per_atom": 1.9, "centre_eV": -11.27, "lower_mark_eV": -12.6, "upper_mark_eV": -11.1}, "Te 5p": {"electrons_per_atom": 5.4, "centre_eV": -3.0, "lower_mark_eV": -3.7, "upper_mark_eV": -2.5}}, "states_at_the_fermi_level_per_eV_per_atom": 0.073, "mean_states_per_eV_per_atom_in_ranges_from_the_fermi_level": {"−1.5 to 0 eV": 0.47, "−0.3 to 0 eV": 0.43, "0 to 0.3 eV": 0.087, "0 to 1.5 eV": 0.58}, "shares_at_the_fermi_level_percent": {"Ga 4p": 45, "Ba 5d": 39, "Ga 4s": 2, "Te 5p": 2, "the rest": 12}, "states_at_the_fermi_level_per_eV_per_atom_of_its_element": {"Ba 5d": 0.057, "Ga 4s": 0.006, "Ga 4p": 0.13, "Te 5s": 0.001, "Te 5p": 0.005}}, "ground_state": {"method": "r²SCAN+rVV10", "program": "our DFT code", "energy_above_hull_meV_per_atom": 67, "magnetic_order": "antiferromagnetic"}, "notes_on_the_results": {"notes": ["Part of Ga 4p lies far down, among the s bands, which pull its lower mark down to −5.9 eV, so that isn't given as a value.", "Within 1.5 eV of the Fermi level the density of states, per eV and atom and averaged over about 0.1 eV, is highest (0.93) at +0.45 eV. It stays above half of that from +0.33 to +1.03 eV. Within 1.5 eV of the Fermi level it is lowest (0.052) at +0.10 eV.", "The remaining notes are on the crystal's structure and ground state.", "Against the structure on which the magnetic orders were first compared, the lowest one's relaxation strains the crystal by up to 2.6% and shifts atoms by up to 0.10 Å.", "The ground state's bands, in r²SCAN+rVV10, touch or overlap only slightly, and that functional can close a real gap."]}, "run_times": {"this_property": ["Our DFT code, r²SCAN+rVV10 single point with density of states, 2 runs (16 atoms, 96 k-points, 490-point k-mesh for the density of states, spin-polarised): 4.2 to 4.5 min each on 16 vCPUs (AMD EPYC).", "Of these, the runs added for the analysis of the shells (methods run: r²SCAN+rVV10) used 72 vCPU-minutes.", "Of these, the runs added for the analysis of the Fermi level (methods run: r²SCAN+rVV10) used 67 vCPU-minutes.", "A calculation may also rest on runs that weren't added for it."]}}